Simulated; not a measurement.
{"formula": "TiFe4Pt", "space_group": "F-43m", "property": "electric field gradients and quadrupole couplings", "method": {"name": "r²SCAN", "program": "dft", "known_error": "In our tests on 74 crystals, none a known magnet or with a U, 83 quadrupole couplings lay typically 10% from the measured ones, but small ones can be far off, and in four salts with nearly degenerate d orbitals Fe's Mössbauer splittings were mostly 1.6 to 3 times too large."}, "notes": ["The gradients are for atoms at rest. Vzz is the tensor's principal value of largest size.", "Spin–orbit coupling is left out, which can move the gradients at and beside Pt. In our tests it moved some heavy elements' by next to nothing, and Bi's in Bi₂Se₃ by over half.", "The gradients are those of the magnetic state, whose order, uneven filling of the orbitals or slight distortion can give a site a gradient or an asymmetry that the structure's symmetry forbids. Where it makes a site's atoms differ, the largest is given.", "The remaining notes are on the crystal's structure and ground state.", "r²SCAN puts the magnetic metals Cr, Fe and Co too low in energy beside many of their compounds, so one that has been made can seem unstable, most of all where that element is among its competing phases.", "r²SCAN can give a metal moments that are too large, or that the real one lacks, and can choose the wrong order."], "values": {"sites": {"Ti": {"Vzz_1e21_V_per_m2": 0.0}, "Fe": {"Vzz_1e21_V_per_m2": -5.81, "asymmetry": 0.0, "Vzz_axis": "along ⟨111⟩"}, "Pt": {"Vzz_1e21_V_per_m2": 0.0}}}, "structure": {"cell": {"a": 6.784}, "sites": [["Ti", "4a", 0, 0, 0], ["Fe", "16e", 0.6253, 0.6253, 0.6253], ["Pt", "4c", 0.25, 0.25, 0.25]], "relaxed_in": "r²SCAN", "starting_structure": "a calculated one from the Alexandria database"}, "ground_state": {"method": "r²SCAN", "program": "dft", "energy_above_hull_meV_per_atom": 84, "magnetic_order": "ferrimagnetic"}, "notes_on_the_results": {"notes": ["Among the atoms of Fe, Vzz lies along 4 different directions.", "By Löwdin's projections, Fe's d orbitals hold 6.78 electrons, and dxy + dx²−y² − (dxz + dyz)/2 − dz² is −0.10, with z along the axis of Vzz. These counts move charge from anions to cations, so they compare only between sites with like neighbours, and to about 0.03 electron. A positive imbalance makes Vzz more positive, but uneven p orbitals, which aren't counted, often outweigh it."]}, "run_times": {"this_property": ["r²SCAN single point with electric field gradients (6 atoms, 17×17×17 k-mesh, spin-polarised): 28 s on 16 vCPUs (AMD EPYC).", "r²SCAN single point with electric field gradients (6 atoms, 13×13×13 k-mesh, spin-polarised): 55 s on 4 vCPUs (AMD EPYC).", "r²SCAN single point (6 atoms, 11×11×11 k-mesh, spin-polarised): 44 s on 4 vCPUs (AMD EPYC).", "Together these used 14 vCPU-minutes."]}}